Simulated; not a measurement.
{"step": "Al(N(CH3)2)2Br* → Al(N(CH3)2)Br* + N(CH3)2*", "face": "D0₂₃-ZrAl₃(110)", "about": "Part of a network of reactions for the thermal atomic layer deposition of ZrAl3 on itself. The slab was cut from the crystal at rev-vdW-DF2's lattice (a = 4.007, c = 17.296 Å), and is 8.6 Å thick, with its lowest 57% of atoms held and Al outermost. In rev-vdW-DF2 it had the lowest surface energy of 26 endings of 5 low-index faces that aren't polar, each in its smallest cell, at chemical potentials midway between those of the film's equilibria with its two neighbouring solids. In rev-vdW-DF2's tests of this slab with Cl, CO and an adatom, a finer k-mesh than the energies' moved an energy of adsorption by up to 0.03 eV (1.9%), a wider cell (where the site was the same) by 0.01 eV (0.7%), and more held layers by 0.05 eV (3.6%), where the percentages are of those energies' mean size. The film is taken to be this form of the crystal, though it may grow in another, or be amorphous.", "method": "Plane-wave PAW DFT in our DFT code. rev-vdW-DF2 made the structures and vibrations, from starts that learned potentials proposed, and r²SCAN+rVV10, optB88-vdW and RPBE are single points on those structures. optB88-vdW is close kin to rev-vdW-DF2, so their agreement shows little, and RPBE has no dispersion, so it binds large fragments too weakly. A star marks what is adsorbed. Each fragment is alone in its cell on a clean face, where a film that grows is crowded and rough. Energies are electronic, with no zero-point energy unless they say so. The slab is Al66Zr18, with its lowest 48 atoms held, in a cell of 1.47 nm² by 25 Å, with a dipole correction. Its k-mesh is 2×2 shifted for structures and 3×3 shifted for energies, which are extrapolated from a Gaussian smearing of 0.2 eV. Each energy had a search for lower electronic states. rev-vdW-DF2's also tested for a magnet, and the other methods have spin only where it found one. Wavenumbers are with the slab held still, so by the reduced mass the stretch of a bond to one of its atoms is too low, by up to about half where that atom is much the lighter. Reactants and products are each at their lowest found, and apart, from runs that aren't among those timed here. Free molecules and solids were relaxed in rev-vdW-DF2 too, in cells and meshes of their own, and each method has one cutoff for them and the slab. Atoms count as bonded within 1.22 times the sum of their covalent radii plus 0.1 Å, and hollows of different stacking aren't told apart.", "search": "The learned potential PET-MAD began 18 scans and 40 guesses with the bonds half made, and refined the lowest, which it also tried at 24 other places. Another learned potential climbed from 32 copies of the lowest tops. DFT tried 3 of the lowest paths, and a lower one may exist. Moves between sites and conformers are taken to be faster than the step. One calculator jumped between all these structures, which is the likely cause of any warning on its trajectory's energy.", "known_errors": ["Against 15 barriers of small molecules on Ru, Rh, Ir and NiAl, derived from measurements (three are those of functionals that match molecular beams, one of them RPBE), the mean absolute error was 0.41 eV (46% of the mean size) in rev-vdW-DF2, 0.50 (55%) in r²SCAN+rVV10, 0.35 (39%) in optB88-vdW and 0.16 (18%) in RPBE. On average rev-vdW-DF2 put the 7 from the gas 0.56 eV (77%) too low, the 5 splittings on the surface 0.29 eV (31%) too low and the 3 recombinations 0.28 eV (22%) too high. In rev-vdW-DF2, 29 differences between them of over 0.2 eV (0.87 on average) were 58% off, and 86% had the right sign. So rev-vdW-DF2 missed our pass mark (0.2 eV and 25%, with differences under 50% off and 85% right in sign). RPBE met it. Trends between faces are barely tested. No measured case had a halogen, a precursor or a large ligand, or was on Mo or a silicide.", "In all 26 whole reactions that were checked against tabulated enthalpies (of metal halides, carbonyls and RuO₄), all four methods put the way from the gaseous precursor to the film too far uphill, by a mean 1.6 to 1.9 eV a molecule (47% to 57% of the mean size). Their spread doesn't show this error, and how it's shared among the steps is unknown.", "A random 162 steps were searched again on PET-MAD alone, about three times as hard and from another seed. In rev-vdW-DF2 its top was over 0.1 eV lower (about 14% of a typical barrier) in 24, and that much higher in 11. Only 10 of the lower ones were converged saddles that lead to the products, and those were at most 0.5 eV lower.", "As a test of the program alone, VASP made r²SCAN+rVV10 single points on the same structures for 1099 steps of smaller fragments without spin. Its barriers differed from our DFT code's by a mean 0.004 eV (0.6% of their mean size), and by at most 0.03."], "outcome": "The top is a saddle that was converged on DFT's forces, with a negative curvature along its mode. DFT relaxations from its two sides gave the structures before and after it. Those could stop at 0.05 eV/Å, so either may be a shelf and no true minimum.", "top_above_the_reactants_eV": {"rev-vdW-DF2": 0.67, "r²SCAN+rVV10": 0.72, "optB88-vdW": 0.69, "RPBE": 0.6, "range": "0.12 eV, 18% of their mean size (0.05 eV without RPBE)"}, "top_above_the_free_molecule_eV": {"rev-vdW-DF2": -2.37, "r²SCAN+rVV10": -2.5, "optB88-vdW": -2.37, "RPBE": -0.9, "range": "1.60 eV, 79% of their mean size (0.13 eV without RPBE)", "signs": "agree"}, "reaction_energy_eV": {"rev-vdW-DF2": -0.34, "r²SCAN+rVV10": -0.33, "optB88-vdW": -0.29, "RPBE": -0.51, "range": "0.22 eV, 60% of their mean size (0.05 eV without RPBE)", "signs": "agree"}, "rates": {"about": "By transition-state theory, at kT/h over the highest in free energy of the top and the two sides, with no tunnelling, diffusion or count of equivalent paths. Where two fragments meet, a constant is per site, and is to be multiplied by both coverages. The adsorbate's atoms vibrate harmonically on a rigid slab, with imaginary modes and those under 50 cm⁻¹ raised to that, which understates the entropy of what is loosely bound.", "°C": [200, 300, 400], "forward": {"rev-vdW-DF2_zero_point_change_to_the_top_eV": -0.04, "rev-vdW-DF2_prefactor_over_the_top_at_300_°C_per_s": "1.3e+13", "log10_rate_constant_per_s": {"rev-vdW-DF2": [6.4, 7.6, 8.5], "r²SCAN+rVV10": [5.8, 7.2, 8.1], "optB88-vdW": [6.2, 7.5, 8.3], "RPBE": [7.1, 8.2, 8.9], "range": [1.3, 1.0, 0.8], "range_without_RPBE": [0.6, 0.4, 0.4]}}, "backward": {"rev-vdW-DF2_zero_point_change_to_the_top_eV": -0.02, "rev-vdW-DF2_prefactor_over_the_top_at_300_°C_per_s": "3.3e+12", "log10_rate_constant_per_s": {"rev-vdW-DF2": [1.9, 3.8, 5.1], "r²SCAN+rVV10": [1.5, 3.4, 4.8], "optB88-vdW": [2.3, 4.1, 5.3], "RPBE": [0.8, 2.9, 4.3], "range": [1.5, 1.2, 1.0], "range_without_RPBE": [0.8, 0.7, 0.5]}}, "from_the_gas": {"about": "Of an ideal gas that is trapped at every collision, and then either leaves or takes this step, on 15 sites a nm².", "collisions_per_site_and_s_at_10_Pa": [5800.0, 5300.0, 4800.0], "log10_chance_per_collision": {"rev-vdW-DF2": [0.0, 0.0, 0.0], "r²SCAN+rVV10": [0.0, 0.0, 0.0], "optB88-vdW": [0.0, 0.0, 0.0], "RPBE": [0.0, -0.1, -0.4], "range": [0.0, 0.1, 0.4], "range_without_RPBE": [0.0, 0.0, 0.0]}}}, "in_rev-vdW-DF2": {"apart": {"Al(N(CH3)2)2Br*": "Al to 2 Al and 1 Zr; N to 1 Al (×2)", "Al(N(CH3)2)Br*": "Al to 4 Al and 1 Zr; N to 1 Al", "N(CH3)2*": "N to 2 Al"}, "along_the_path": {"before": {"eV_against_the_top_on_the_structures_mesh": -0.5, "parting_Al1–N16_Å": 1.98, "bonded": "Al to 2 Al and 1 Zr; N to 1 Al (×2)"}, "top": {"eV_against_the_top_on_the_structures_mesh": 0.0, "parting_Al1–N16_Å": 2.87, "bonded": "Al to 2 Al and 1 Zr; N to 1 Al (×2)"}, "after": {"eV_against_the_top_on_the_structures_mesh": -0.83, "parting_Al1–N16_Å": 3.93, "bonded": "Al to 3 Al and 1 Zr; N to 1 Al; N to 2 Al"}}, "at_the_top": {"bonds_to_the_slab_Å": {"Al1–Al(s)": [2.73, 2.79], "Al1–Zr(s)": [2.81], "N7–Al(s)": [2.03], "N16–Al(s)": [1.9]}, "own_bonds_Å": {"Al1–Br2": 2.34, "Al1–N7": 1.97, "C3–N7": 1.48, "N7–C8": 1.48, "C12–N16": 1.46, "N16–C17": 1.46}, "bader_charge_e": -1.4, "bader_charges_e": {"Al1": 1.07, "Br2": -0.78, "C3": 0.28, "N7": -1.51, "C8": 0.3, "C12": 0.31, "N16": -1.38, "C17": 0.32}, "work_function_eV": {"clean": 4.21, "with_it": 3.95}, "d_band_centre_of_the_bonded_atoms_when_clean_eV": 1.24, "largest_move_of_a_slab_atom_Å": 0.16, "wavenumbers_cm-1": "152i 36 39 74 87 115 134 139 161 172 190 202 228 243 258 269 284 287 330 344 387 450 486 502 890 917 1020 1031 1070 1073 1095 1114 1116 1135 1205 1214 1383 1387 1405 1409 1410 1414 1428 1434 1438 1443 1451 1459 2823 2866 2879 2904 2910 2916 2949 2955 2979 2982 2985 3061", "structure_Å": "Al1 0.00 0.00 1.36; Br2 0.82 -1.31 3.12; C3 1.38 2.19 2.52; H4 2.16 1.83 1.82; H5 1.56 1.73 3.50; H6 1.50 3.29 2.62; N7 0.03 1.86 2.02; C8 -0.96 2.34 3.01; H9 -1.97 2.24 2.61; H10 -0.77 3.40 3.24; H11 -0.88 1.76 3.95; C12 -2.63 -1.62 2.45; H13 -3.60 -2.16 2.52; H14 -1.96 -2.24 1.84; H15 -2.22 -1.57 3.47; N16 -2.81 -0.29 1.88; C17 -3.75 0.47 2.69; H18 -3.38 0.61 3.72; H19 -4.73 -0.06 2.76; H20 -3.95 1.46 2.25; Zr(s) 0.01 -0.16 -1.44; Al(s) -0.43 2.40 0.12; Al(s) -2.47 0.29 0.10"}}, "notes": ["No barrier was sought between the gas and its adsorbed state."], "run_times": ["a search for a fragment's poses with the learned potential PET-MAD (104 atoms): 688 s on 16 vCPUs (AMD EPYC).", "a search for a step's saddles with the learned potential PET-MAD (104 atoms): 637 s on 16 vCPUs (AMD EPYC).", "rev-vdW-DF2 search for a saddle and its ends in our DFT code, with the learned potential PET-MAD choosing the steps (104 atoms): 2,306 s on 16 vCPUs (Intel Xeon).", "rev-vdW-DF2 relaxation of a slab in our DFT code (84 atoms): 34 s on 16 vCPUs (Intel Xeon).", "rev-vdW-DF2 single point on a slab in our DFT code, with a search for lower electronic states, 3 runs (84 to 104 atoms): 63 to 272 s each on 16 vCPUs (AMD EPYC, Intel Xeon).", "r²SCAN+rVV10 single point on a slab in our DFT code, with a search for lower electronic states, 2 runs (84 to 104 atoms): 99 to 315 s each on 16 vCPUs (AMD EPYC, Intel Xeon).", "optB88-vdW single point on a slab in our DFT code, with a search for lower electronic states, 2 runs (84 to 104 atoms): 56 to 106 s each on 16 vCPUs (AMD EPYC, Intel Xeon).", "RPBE single point on a slab in our DFT code, with a search for lower electronic states, 2 runs (84 to 104 atoms): 31 s each on 16 vCPUs (AMD EPYC).", "searches for saddles and their ends with a learned potential, and not DFT (104 atoms): 41 s on one shared H100.", "rev-vdW-DF2 force constants of an adsorbate by finite differences in our DFT code, 4 runs (104 atoms): 356 to 584 s each on 16 vCPUs (AMD EPYC, Intel Xeon)."]}